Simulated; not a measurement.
{"formula": "Co2V2O7", "space_group": "P2_1/c", "property": "vacancy", "of": {"defect": "V vacancy", "site": ["V", "4e", 0.3612, 0.7418, 0.031], "charge": 0}, "method": {"name": "r²SCAN+U (U = 2.3 eV on Co and 1 eV on V) supercell, relaxed in a fixed cell", "program": "dft", "known_error": ""}, "notes": ["It is in an antiferromagnetic supercell of 88 atoms that repeats every 10.5 Å.", "With a U, the energy of elemental V has a shift that is fitted to measured formation enthalpies.", "In the compound the chemical potential of V is at most its element's, and wherever it is lower, the vacancy costs less by as much.", "Only the neutral defect was calculated, though in a crystal with a gap a charged one may cost less.", "An element's sites are numbered in the order in which the structure lists them.", "The remaining notes are on the crystal's structure and ground state.", "In our tests on oxides, the gap in r²SCAN with a U missed measured ones by 0.5 eV on average, and was about as often too wide as too narrow.", "r²SCAN+U can choose the wrong magnetic order, or give one to a crystal that really has none."], "caution": "Some of these results are doubtful; see the notes after them.", "structure": {"cell": {"a": 6.61, "b": 8.365, "c": 9.477, "beta": 100.61}, "sites": [["Co", "4e", 0.1462, 0.1215, 0.4636], ["Co", "4e", 0.3058, 0.1118, 0.1798], ["V", "4e", 0.194, 0.0195, 0.8136], ["V", "4e", 0.3612, 0.7418, 0.031], ["O", "4e", 0.0281, 0.0798, 0.2471], ["O", "4e", 0.1484, 0.6224, 0.9943], ["O", "4e", 0.1727, 0.1305, 0.9596], ["O", "4e", 0.2521, 0.1418, 0.6834], ["O", "4e", 0.3235, 0.6258, 0.6515], ["O", "4e", 0.3922, 0.6305, 0.3769], ["O", "4e", 0.4291, 0.1287, 0.3972]], "relaxed_in": "r²SCAN+U (U = 2.3 eV on Co and 1 eV on V)", "starting_structure": "a measured one from the Crystallography Open Database"}, "values": {"formation_energy_with_its_atom_put_in_its_element_eV": 10.07, "element_as": "V's fitted energy", "change_of_net_moment_muB": 1.0}, "ground_state": {"method": "r²SCAN+U", "program": "dft", "energy_above_hull_meV_per_atom": 0, "magnetic_order": "antiferromagnetic"}, "notes_on_the_results": {"notes": ["Those differ slightly, which adds to the error of any difference between the runs, and can by itself fail a check.", "Of the sites that DFT relaxed, the cheapest is V2.", "Relaxing moves the nearest atoms: 4 O by between 0.86 Å inwards and 0.35 Å outwards. That counts only the distance from the site, and the whole move is up to 1.37 Å. The distances that shorten by 0.4 Å or more, to under 3.6 Å, are 1 O–O from 2.71 to 1.22 Å, 1 O–V from 3.80 to 3.21 Å, 1 Co–O from 3.75 to 3.06 Å, 1 Co–O from 4.58 to 3.37 Å, 1 O–O from 3.63 to 3.09 Å, 1 O–O from 4.36 to 3.32 Å and 1 more, which may include new bonds.", "The crystal's gap in r²SCAN+U is 2.57 eV, and the vacancy leaves 1.0 electrons in it, about 0.3 eV above the valence band, and 2.0 empty states in it, about 1.5 eV above the valence band, and 1.0 empty states in it, about 2.2 eV above the valence band. Further empty levels lie down to about 0.3 eV under the conduction band.", "If V's charge in the crystal is +5, as was assumed, its vacancy leaves five holes. A U can hold them on single atoms, so relaxations were started with them on chosen atoms, and with none chosen. In the lowest, no single atom with a U takes up much of them. Of the three starts, one ended in that state. The start on 2 Co at 3.4 Å, 2 Co at 3.5 Å and 1 Co at 4.4 Å ended with them on no single atom with a U, 0.09 eV higher, and with a net moment of 3.0 μB in the cell against the lowest's 1.0. The start with none chosen ended with them on no single atom with a U, 0.03 eV higher. No start put a lone hole on a single anion. Other placements may be lower.", "A learned potential (PET-OMat) gave DFT its first guesses. It also pushed the atoms around this vacancy to look for other minima, and the lowest that it reached in that way led DFT to a higher form. Five further starting structures for DFT, on one of the sites, had a new bond or two between the vacancy's anions, or one anion moved into the empty site. One of the first kind gave the lowest form. Such a starting structure might lower another site too. Also relaxed: V2 from a pushed guess, 0.02 eV higher (its largest move is O's 1.40 Å, its shortest new contact is O–O at 1.22 Å and its highest filled level lies about 0.4 eV above the valence band); V2 from a starting structure with bonded anions, 0.21 eV higher (its largest move is O's 1.72 Å, its shortest new contact is O–O at 1.23 Å and its highest filled level lies about 0.3 eV above the valence band); V2 from a starting structure with an anion in the empty site, 0.42 eV higher (its largest move is O's 1.81 Å and its shortest new contact is O–O at 1.28 Å); V1 from a pushed guess, 0.84 eV higher; V2 from a starting structure with an anion in the empty site, 1.57 eV higher; V2 from a starting structure with bonded anions, 1.71 eV higher."]}, "run_times": {"this_property": ["The learned potential PET-OMat, relaxations of a supercell with a vacancy (87 atoms, 2 defect positions): 2.7 min on 16 vCPUs (Intel Xeon).", "r²SCAN+U relaxation in a fixed cell, 21 runs (9 k-points, spin-polarised): from 4.8 min (88 atoms, 5 steps) to 37 min (87 atoms, 14 steps) on 16 vCPUs (Intel Xeon), summing to 6.0 h.", "r²SCAN+U single point, 4 runs (spin-polarised): from 37 s (44 atoms, 18 k-points) to 3.3 min (87 atoms, 16 k-points) on 16 vCPUs (Intel Xeon), summing to 7.8 min.", "r²SCAN+U relaxation in a fixed cell, with its SCF unconverged (87 atoms, 9 k-points, spin-polarised): 16 min on 16 vCPUs (Intel Xeon).", "r²SCAN+U relaxation in a fixed cell (87 atoms, 9 k-points, spin-polarised, 10 steps): 80 min on 32 vCPUs (Intel Xeon).", "Together these used 145 vCPU-hours.", "Its runs, timed or not, include those on the perfect crystal, but not any shared ones behind its element's energy."]}}